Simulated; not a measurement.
{"material": "amorphous Zr₀.₇Tb₀.₃O₁.₁₃N₀.₄₈ on GaN", "family": "amorphous insulators on GaN and silicon carbide", "design": {"channel": "GaN", "host": "Zr", "guest": "Tb", "share": 0.3, "nitrogen": 0.3}, "what": "one periodic stack of amorphous Zr₀.₇Tb₀.₃O₁.₁₃N₀.₄₈ and GaN(0001), with two interfaces", "formula": "Ga120Tb12Zr28H18N142O50", "method": "Quenched from the melt with the learned potential PET-MAD, and partly relaxed in r²SCAN (our DFT code) with the channel's inner planes held. The barriers use this stack's line-up, HSE06 edges for the channel, and dielectric-dependent PBE0 edges for the vibrating glass. The channel is two mirrored halves, whose backs are capped with hydrogen and face each other across a gap.", "check_against_measurements": {"summary": "Barriers for holes were compared with 18 photoemission values from three groups, mostly of simple oxides on GaN. A change of insulator within one group's values was 0.63 eV off, against 1.03 eV for predicting no change, but among the metal oxides alone it was hardly better than predicting no change. Barriers for electrons failed the same check (1.6 eV off, no better than no change), and oxynitrides, the interface's own dipole and the other properties are unchecked.", "properties": {"barrier for holes": {"bar": "missed, with an error in a change of 0.63 eV, where 0.5 was allowed and predicting no change gives 1.03", "least_change_taken_as_resolved": "0.65 eV"}}, "failed": {"barrier for electrons": "an error in a change of 1.63 eV, against a bar of 0.50 and 1.60 for predicting no change"}}, "known_limit": "Against 12 measured cases on GaN and SiC, ten of this method's conduction edges were within about 0.8 eV, as often high as low. MgO's was about 3 eV too low, and that of an oxide of Al and Ti 1.5 eV too high. So a change in the barrier for electrons between insulators was no better than predicting none. Where our DFT code holds a lanthanide's 4f shell in the core, it uses pslibrary's PAW files with an added f projector. That projector was set by agreement with VASP, so a repeat in VASP isn't wholly independent.", "caveats": ["The learned potential treated Tb as Y. DFT has Tb with its 4f shell in the core, so the edges leave out any 4f levels.", "By our own rule, a cell is partly crystallised if its cations' strongest Bragg peak is over half a perfect crystal's. Glassy ones have 0.15 to 0.4 of it, and some lie between.", "The hybrid's gaps of these glasses can miss those of real films by about 2 eV either way. Silica's is 9.9 eV against a measured 8.9 (Afanas'ev and Stesmans, 2000), and MgO's barriers on GaN are 2.3 eV for holes and 0.1 for electrons, against a measured 1.2 and 2.8 (Supardan and colleagues, 2019)."], "against_photoemission": "This very pair wasn't compared. In the check's ZrO₂ on GaN, the insulator's conduction edge over the channel's valence edge is 0.32 eV below one group's measured value, and the barrier for holes is 0.75 eV above one group's measured value. Nitrogen moves the valence edge, and this design may miss by another amount.", "quench_ps": 13.8, "partly_crystallised": false, "strongest_bragg_peak_of_the_cations": 0.229, "barriers_ev": {"electrons": 0.606, "holes": 0.268}, "r2scan_gap_at_one_k_point_ev": 2.176, "largest_force_left_ev_angstrom": 0.046, "structure_from_learned_potential": {"lattice_angstrom": [[9.567, 5.524, 0.0], [-9.567, 5.524, 0.0], [0.0, 0.0, 44.953]], "sites_fractional": [["Ga", 0.0112, 0.5049, 0.6254], ["Ga", 0.1771, 0.8371, 0.6258], ["Ga", 0.0064, 0.0053, 0.6247], ["Ga", 0.1747, 0.337, 0.623], ["Ga", 0.3421, 0.6669, 0.6249], ["Ga", 0.3381, 0.1681, 0.6239], ["Ga", 0.5067, 0.5041, 0.6256], ["Ga", 0.6758, 0.8318, 0.6216], ["Ga", 0.5042, 0.0044, 0.6229], ["Ga", 0.6778, 0.3374, 0.6227], ["Ga", 0.843, 0.6685, 0.6257], ["Ga", 0.8309, 0.1638, 0.6233], ["N", 0.1762, 0.67, 0.6107], ["N", 0.3371, 0.0026, 0.6095], ["N", 0.1742, 0.1709, 0.6096], ["N", 0.3416, 0.5027, 0.6098], ["N", 0.5061, 0.8348, 0.6105], ["N", 0.5069, 0.3369, 0.6109], ["N", 0.6739, 0.6639, 0.6096], ["N", 0.8389, 0.0016, 0.609], ["N", 0.6699, 0.1694, 0.6086], ["N", 0.8449, 0.5041, 0.6102], ["N", 0.0086, 0.8366, 0.6107], ["N", 0.0033, 0.3339, 0.6112], ["Ga", 0.1678, 0.6674, 0.5669], ["Ga", 0.333, 1.0, 0.5663], ["Ga", 0.1674, 0.1667, 0.5663], ["Ga", 0.3349, 0.5007, 0.5663], ["Ga", 0.5003, 0.8332, 0.5665], ["Ga", 0.5006, 0.334, 0.5668], ["Ga", 0.6676, 0.6654, 0.5663], ["Ga", 0.8346, 0.0004, 0.5659], ["Ga", 0.667, 0.167, 0.5657], ["Ga", 0.8354, 0.5013, 0.5666], ["Ga", 0.0011, 0.8337, 0.5672], ["Ga", 0.0002, 0.3337, 0.5668], ["N", 0.0, 0.5, 0.5521], ["N", 0.1667, 0.8333, 0.5521], ["N", 0.0, 0.0, 0.5521], ["N", 0.1667, 0.3333, 0.5521], ["N", 0.3333, 0.6667, 0.5521], ["N", 0.3333, 0.1667, 0.5521], ["N", 0.5, 0.5, 0.5521], ["N", 0.6667, 0.8333, 0.5521], ["N", 0.5, 0.0, 0.5521], ["N", 0.6667, 0.3333, 0.5521], ["N", 0.8333, 0.6667, 0.5521], ["N", 0.8333, 0.1667, 0.5521], ["Ga", 0.0, 0.5, 0.5086], ["Ga", 0.1667, 0.8333, 0.5086], ["Ga", 0.0, 0.0, 0.5086], ["Ga", 0.1667, 0.3333, 0.5086], ["Ga", 0.3333, 0.6667, 0.5086], ["Ga", 0.3333, 0.1667, 0.5086], ["Ga", 0.5, 0.5, 0.5086], ["Ga", 0.6667, 0.8333, 0.5086], ["Ga", 0.5, 0.0, 0.5086], ["Ga", 0.6667, 0.3333, 0.5086], ["Ga", 0.8333, 0.6667, 0.5086], ["Ga", 0.8333, 0.1667, 0.5086], ["N", 0.1667, 0.6667, 0.4944], ["N", 0.3333, 1.0, 0.4944], ["N", 0.1667, 0.1667, 0.4944], ["N", 0.3333, 0.5, 0.4944], ["N", 0.5, 0.8333, 0.4944], ["N", 0.5, 0.3333, 0.4944], ["N", 0.6667, 0.6667, 0.4944], ["N", 0.8333, 1.0, 0.4944], ["N", 0.6667, 0.1667, 0.4944], ["N", 0.8333, 0.5, 0.4944], ["N", 0.0, 0.8333, 0.4944], ["N", 1.0, 0.3333, 0.4944], ["Ga", 0.1667, 0.6667, 0.4508], ["Ga", 0.3333, 1.0, 0.4508], ["Ga", 0.1667, 0.1667, 0.4508], ["Ga", 0.3333, 0.5, 0.4508], ["Ga", 0.5, 0.8333, 0.4508], ["Ga", 0.5, 0.3333, 0.4508], ["Ga", 0.6667, 0.6667, 0.4508], ["Ga", 0.8333, 1.0, 0.4508], ["Ga", 0.6667, 0.1667, 0.4508], ["Ga", 0.8333, 0.5, 0.4508], ["Ga", 0.0, 0.8333, 0.4508], ["Ga", 1.0, 0.3333, 0.4508], ["N", 0.0, 0.5, 0.4366], ["N", 0.1667, 0.8333, 0.4366], ["N", 0.0, 0.0, 0.4366], ["N", 0.1667, 0.3333, 0.4366], ["N", 0.3333, 0.6667, 0.4366], ["N", 0.3333, 0.1667, 0.4366], ["N", 0.5, 0.5, 0.4366], ["N", 0.6667, 0.8333, 0.4366], ["N", 0.5, 0.0, 0.4366], ["N", 0.6667, 0.3333, 0.4366], ["N", 0.8333, 0.6667, 0.4366], ["N", 0.8333, 0.1667, 0.4366], ["Ga", 0.0, 0.5, 0.393], ["Ga", 0.1667, 0.8333, 0.393], ["Ga", 0.0, 0.0, 0.393], ["Ga", 0.1667, 0.3333, 0.393], ["Ga", 0.3333, 0.6667, 0.393], ["Ga", 0.3333, 0.1667, 0.393], ["Ga", 0.5, 0.5, 0.393], ["Ga", 0.6667, 0.8333, 0.393], ["Ga", 0.5, 0.0, 0.393], ["Ga", 0.6667, 0.3333, 0.393], ["Ga", 0.8333, 0.6667, 0.393], ["Ga", 0.8333, 0.1667, 0.393], ["N", 0.1667, 0.6667, 0.3788], ["N", 0.3333, 1.0, 0.3788], ["N", 0.1667, 0.1667, 0.3788], ["N", 0.3333, 0.5, 0.3788], ["N", 0.5, 0.8333, 0.3788], ["N", 0.5, 0.3333, 0.3788], ["N", 0.6667, 0.6667, 0.3788], ["N", 0.8333, 1.0, 0.3788], ["N", 0.6667, 0.1667, 0.3788], ["N", 0.8333, 0.5, 0.3788], ["N", 0.0, 0.8333, 0.3788], ["N", 1.0, 0.3333, 0.3788], ["H", 0.3333, 1.0, 0.3561], ["H", 0.1667, 0.1667, 0.3561], ["H", 0.3333, 0.5, 0.3561], ["H", 0.5, 0.8333, 0.3561], ["H", 0.6667, 0.6667, 0.3561], ["H", 0.6667, 0.1667, 0.3561], ["H", 0.8333, 0.5, 0.3561], ["H", 0.0, 0.8333, 0.3561], ["H", 1.0, 0.3333, 0.3561], ["Ga", 0.998, 0.5048, 0.0031], ["Ga", 0.1687, 0.8394, 0.9996], ["Ga", 0.994, 0.9949, 0.0013], ["Ga", 0.1578, 0.3259, 0.003], ["Ga", 0.3253, 0.6626, 0.0017], ["Ga", 0.3327, 0.1685, 0.9997], ["Ga", 0.4921, 0.4996, 0.9996], ["Ga", 0.6653, 0.8372, 0.9963], ["Ga", 0.5002, 0.9983, 0.0009], ["Ga", 0.6687, 0.3338, 0.9997], ["Ga", 0.8291, 0.6652, 0.999], ["Ga", 0.8306, 0.169, 0.9996], ["N", 0.1656, 0.6722, 0.0153], ["N", 0.3357, 0.0036, 0.0142], ["N", 0.1634, 0.161, 0.0147], ["N", 0.3265, 0.4958, 0.015], ["N", 0.498, 0.83, 0.0136], ["N", 0.4996, 0.3355, 0.013], ["N", 0.6616, 0.6686, 0.0123], ["N", 0.8288, 0.0001, 0.0137], ["N", 0.6628, 0.1659, 0.0147], ["N", 0.8291, 0.502, 0.0152], ["N", 0.9973, 0.8295, 0.014], ["N", 0.9961, 0.3347, 0.0152], ["Ga", 0.1668, 0.668, 0.0584], ["Ga", 0.3338, 0.0005, 0.0577], ["Ga", 0.1666, 0.1653, 0.0582], ["Ga", 0.3331, 0.4996, 0.0583], ["Ga", 0.5009, 0.8332, 0.0575], ["Ga", 0.5003, 0.3337, 0.0572], ["Ga", 0.6662, 0.6676, 0.0567], ["Ga", 0.832, 0.9997, 0.0573], ["Ga", 0.6663, 0.1669, 0.0579], ["Ga", 0.8322, 0.5005, 0.0582], ["Ga", 0.9997, 0.8321, 0.0576], ["Ga", 0.999, 0.3331, 0.0584], ["N", 0.0, 0.5, 0.072], ["N", 0.1667, 0.8333, 0.072], ["N", 0.0, 0.0, 0.072], ["N", 0.1667, 0.3333, 0.072], ["N", 0.3333, 0.6667, 0.072], ["N", 0.3333, 0.1667, 0.072], ["N", 0.5, 0.5, 0.072], ["N", 0.6667, 0.8333, 0.072], ["N", 0.5, 0.0, 0.072], ["N", 0.6667, 0.3333, 0.072], ["N", 0.8333, 0.6667, 0.072], ["N", 0.8333, 0.1667, 0.072], ["Ga", 0.0, 0.5, 0.1155], ["Ga", 0.1667, 0.8333, 0.1155], ["Ga", 0.0, 0.0, 0.1155], ["Ga", 0.1667, 0.3333, 0.1155], ["Ga", 0.3333, 0.6667, 0.1155], ["Ga", 0.3333, 0.1667, 0.1155], ["Ga", 0.5, 0.5, 0.1155], ["Ga", 0.6667, 0.8333, 0.1155], ["Ga", 0.5, 0.0, 0.1155], ["Ga", 0.6667, 0.3333, 0.1155], ["Ga", 0.8333, 0.6667, 0.1155], ["Ga", 0.8333, 0.1667, 0.1155], ["N", 0.1667, 0.6667, 0.1298], ["N", 0.3333, 1.0, 0.1298], ["N", 0.1667, 0.1667, 0.1298], ["N", 0.3333, 0.5, 0.1298], ["N", 0.5, 0.8333, 0.1298], ["N", 0.5, 0.3333, 0.1298], ["N", 0.6667, 0.6667, 0.1298], ["N", 0.8333, 1.0, 0.1298], ["N", 0.6667, 0.1667, 0.1298], ["N", 0.8333, 0.5, 0.1298], ["N", 0.0, 0.8333, 0.1298], ["N", 1.0, 0.3333, 0.1298], ["Ga", 0.1667, 0.6667, 0.1733], ["Ga", 0.3333, 1.0, 0.1733], ["Ga", 0.1667, 0.1667, 0.1733], ["Ga", 0.3333, 0.5, 0.1733], ["Ga", 0.5, 0.8333, 0.1733], ["Ga", 0.5, 0.3333, 0.1733], ["Ga", 0.6667, 0.6667, 0.1733], ["Ga", 0.8333, 1.0, 0.1733], ["Ga", 0.6667, 0.1667, 0.1733], ["Ga", 0.8333, 0.5, 0.1733], ["Ga", 0.0, 0.8333, 0.1733], ["Ga", 1.0, 0.3333, 0.1733], ["N", 0.0, 0.5, 0.1876], ["N", 0.1667, 0.8333, 0.1876], ["N", 0.0, 0.0, 0.1876], ["N", 0.1667, 0.3333, 0.1876], ["N", 0.3333, 0.6667, 0.1876], ["N", 0.3333, 0.1667, 0.1876], ["N", 0.5, 0.5, 0.1876], ["N", 0.6667, 0.8333, 0.1876], ["N", 0.5, 0.0, 0.1876], ["N", 0.6667, 0.3333, 0.1876], ["N", 0.8333, 0.6667, 0.1876], ["N", 0.8333, 0.1667, 0.1876], ["Ga", 0.0, 0.5, 0.2311], ["Ga", 0.1667, 0.8333, 0.2311], ["Ga", 0.0, 0.0, 0.2311], ["Ga", 0.1667, 0.3333, 0.2311], ["Ga", 0.3333, 0.6667, 0.2311], ["Ga", 0.3333, 0.1667, 0.2311], ["Ga", 0.5, 0.5, 0.2311], ["Ga", 0.6667, 0.8333, 0.2311], ["Ga", 0.5, 0.0, 0.2311], ["Ga", 0.6667, 0.3333, 0.2311], ["Ga", 0.8333, 0.6667, 0.2311], ["Ga", 0.8333, 0.1667, 0.2311], ["N", 0.1667, 0.6667, 0.2453], ["N", 0.3333, 1.0, 0.2453], ["N", 0.1667, 0.1667, 0.2453], ["N", 0.3333, 0.5, 0.2453], ["N", 0.5, 0.8333, 0.2453], ["N", 0.5, 0.3333, 0.2453], ["N", 0.6667, 0.6667, 0.2453], ["N", 0.8333, 1.0, 0.2453], ["N", 0.6667, 0.1667, 0.2453], ["N", 0.8333, 0.5, 0.2453], ["N", 0.0, 0.8333, 0.2453], ["N", 1.0, 0.3333, 0.2453], ["H", 0.3333, 1.0, 0.268], ["H", 0.1667, 0.1667, 0.268], ["H", 0.3333, 0.5, 0.268], ["H", 0.5, 0.8333, 0.268], ["H", 0.6667, 0.6667, 0.268], ["H", 0.6667, 0.1667, 0.268], ["H", 0.8333, 0.5, 0.268], ["H", 0.0, 0.8333, 0.268], ["H", 1.0, 0.3333, 0.268], ["O", 0.9922, 0.5275, 0.9625], ["N", 0.2498, 0.0626, 0.8972], ["Zr", 0.8239, 0.8293, 0.9317], ["Tb", 0.8659, 0.4851, 0.6975], ["N", 0.7407, 0.214, 0.8422], ["N", 0.7704, 0.4931, 0.8358], ["Zr", 0.396, 0.5008, 0.805], ["Zr", 0.4468, 0.7505, 0.7456], ["Zr", 0.0815, 0.9294, 0.8668], ["Tb", 0.3681, 0.021, 0.6967], ["Tb", 0.1691, 0.4396, 0.8699], ["O", 0.4517, 0.1698, 0.8487], ["Zr", 0.7874, 0.8913, 0.7491], ["O", 0.8158, 0.0514, 0.7213], ["O", 0.0174, 0.248, 0.8463], ["N", 0.6651, 0.8556, 0.9508], ["N", 0.7125, 0.6687, 0.8984], ["N", 0.5076, 0.5049, 0.6697], ["O", 0.1976, 0.8682, 0.9586], ["O", 0.519, 0.366, 0.8902], ["O", 0.0081, 0.0266, 0.7699], ["Zr", 0.3692, 0.0358, 0.9323], ["O", 0.1688, 0.9769, 0.7247], ["O", 0.141, 0.301, 0.7227], ["Tb", 0.4221, 0.9425, 0.868], ["Tb", 0.212, 0.1839, 0.7476], ["Tb", 0.3247, 0.0428, 0.8096], ["O", 0.2042, 0.8677, 0.8453], ["O", 0.5616, 0.4939, 0.7857], ["N", 0.019, 0.0226, 0.6662], ["O", 0.9219, 0.3619, 0.7296], ["N", 0.6339, 0.932, 0.7673], ["O", 0.4599, 0.4873, 0.9576], ["Zr", 0.0969, 0.4279, 0.7593], ["Zr", 0.2763, 0.461, 0.9377], ["Tb", 0.6333, 0.9497, 0.6869], ["O", 0.6967, 0.3557, 0.6645], ["O", 0.3386, 0.6433, 0.6672], ["N", 0.605, 0.7415, 0.7252], ["Zr", 0.025, 0.8631, 0.6841], ["Zr", 0.691, 0.6724, 0.6911], ["Tb", 0.1276, 0.1245, 0.9307], ["N", 0.052, 0.5271, 0.7959], ["O", 0.6767, 0.8126, 0.6629], ["O", 0.8139, 0.9988, 0.8219], ["O", 0.8478, 0.2039, 0.9007], ["O", 0.6815, 0.4954, 0.7177], ["N", 0.5906, 0.6828, 0.8292], ["Zr", 0.8826, 0.3665, 0.9345], ["Zr", 0.6482, 0.2816, 0.8743], ["O", 0.955, 0.9759, 0.8989], ["O", 0.506, 0.011, 0.6636], ["Zr", 0.844, 0.6152, 0.8762], ["N", 0.1972, 0.8431, 0.6689], ["N", 0.8175, 0.1857, 0.9586], ["O", 0.1442, 0.2978, 0.9616], ["O", 0.1825, 0.3489, 0.6646], ["Zr", 0.747, 0.6475, 0.813], ["Zr", 0.5731, 0.7019, 0.8751], ["O", 0.8065, 0.6683, 0.9574], ["Zr", 0.8145, 0.0998, 0.8609], ["N", 0.6275, 0.9068, 0.8823], ["N", 0.4399, 0.9192, 0.8187], ["N", 0.8564, 0.6745, 0.6682], ["Zr", 0.2325, 0.7136, 0.8132], ["Zr", 0.3144, 0.4613, 0.6966], ["Tb", 0.9882, 0.1843, 0.6873], ["O", 0.3903, 0.1955, 0.7729], ["O", 0.2338, 0.3187, 0.9018], ["O", 0.6949, 0.353, 0.9591], ["Zr", 0.4546, 0.7784, 0.9352], ["Zr", 0.0236, 0.1595, 0.8059], ["O", 0.8849, 0.8208, 0.7194], ["O", 0.3326, 0.8371, 0.9113], ["O", 0.5649, 0.2094, 0.7221], ["O", 0.7099, 0.3304, 0.7766], ["Zr", 0.5616, 0.3547, 0.7542], ["N", 0.3017, 0.641, 0.9594], ["N", 0.5547, 0.1191, 0.9054], ["O", 0.3403, 0.4173, 0.8464], ["O", 0.4088, 0.8626, 0.7152], ["O", 0.911, 0.2403, 0.7838], ["O", 0.1009, 0.4747, 0.9143], ["O", 0.5001, 0.9782, 0.9581], ["O", 0.8026, 0.1404, 0.6639], ["Zr", 0.2068, 0.6813, 0.6914], ["O", 0.0423, 0.6816, 0.722], ["O", 0.8467, 0.7465, 0.7754], ["N", 0.2575, 0.5756, 0.727], ["O", 0.0397, 0.5249, 0.6678], ["Tb", 0.1224, 0.6872, 0.9298], ["O", 0.3297, 0.1638, 0.9577], ["Zr", 0.3387, 0.2492, 0.87], ["Zr", 0.5297, 0.3425, 0.6849], ["Tb", 0.7422, 0.1748, 0.7496], ["O", 0.0243, 0.7543, 0.8956], ["O", 0.1804, 0.8463, 0.7832], ["Zr", 0.6903, 0.0574, 0.928], ["O", 0.8983, 0.7798, 0.8438], ["O", 0.2643, 0.648, 0.8517], ["O", 0.3655, 0.1786, 0.666], ["O", 0.1661, 0.0995, 0.8358], ["O", 0.409, 0.6163, 0.9048], ["O", 0.4041, 0.3492, 0.7221], ["N", 0.1997, 0.3353, 0.7854], ["Tb", 0.6301, 0.4724, 0.9328], ["Zr", 0.0376, 0.8128, 0.7527], ["N", 0.3818, 0.6705, 0.7897], ["Zr", 0.8458, 0.3799, 0.8111], ["Zr", 0.5848, 0.868, 0.8099], ["N", 0.7998, 0.4438, 0.9022], ["O", 0.9761, 0.9689, 0.9604]]}, "structure_after_r2scan": {"lattice_angstrom": [[9.567, 5.524, 0.0], [-9.567, 5.524, 0.0], [0.0, 0.0, 44.953]], "sites_fractional": [["Ga", 0.008, 0.5033, 0.6253], ["Ga", 0.1742, 0.8359, 0.6259], ["Ga", 0.0041, 0.0047, 0.6248], ["Ga", 0.1721, 0.3357, 0.623], ["Ga", 0.3391, 0.6656, 0.625], ["Ga", 0.336, 0.1671, 0.6237], ["Ga", 0.5038, 0.5029, 0.6256], ["Ga", 0.6734, 0.8312, 0.6216], ["Ga", 0.5012, 0.0037, 0.6231], ["Ga", 0.6751, 0.3366, 0.6225], ["Ga", 0.8398, 0.6673, 0.6257], ["Ga", 0.8276, 0.1619, 0.6231], ["N", 0.1737, 0.6686, 0.6106], ["N", 0.3347, 0.0015, 0.6093], ["N", 0.1723, 0.1702, 0.6095], ["N", 0.3388, 0.5017, 0.6097], ["N", 0.5037, 0.8341, 0.6105], ["N", 0.5048, 0.3361, 0.6105], ["N", 0.6712, 0.6632, 0.6095], ["N", 0.8364, 0.0005, 0.6088], ["N", 0.667, 0.1683, 0.6085], ["N", 0.8426, 0.5031, 0.61], ["N", 0.0061, 0.8358, 0.6106], ["N", 0.0007, 0.3324, 0.611], ["Ga", 0.1676, 0.6674, 0.567], ["Ga", 0.3327, 0.9998, 0.5663], ["Ga", 0.1672, 0.1667, 0.5664], ["Ga", 0.3346, 0.5006, 0.5664], ["Ga", 0.5, 0.8332, 0.5667], ["Ga", 0.5004, 0.334, 0.5668], ["Ga", 0.6674, 0.6654, 0.5664], ["Ga", 0.8343, 0.0002, 0.566], ["Ga", 0.6665, 0.1668, 0.5657], ["Ga", 0.8352, 0.5013, 0.5666], ["Ga", 0.0009, 0.8336, 0.5673], ["Ga", 0.9999, 0.3336, 0.5669], ["N", 0.0, 0.5, 0.5521], ["N", 0.1667, 0.8333, 0.5521], ["N", 0.0, 0.0, 0.5521], ["N", 0.1667, 0.3333, 0.5521], ["N", 0.3333, 0.6667, 0.5521], ["N", 0.3333, 0.1667, 0.5521], ["N", 0.5, 0.5, 0.5521], ["N", 0.6667, 0.8333, 0.5521], ["N", 0.5, 0.0, 0.5521], ["N", 0.6667, 0.3333, 0.5521], ["N", 0.8333, 0.6667, 0.5521], ["N", 0.8333, 0.1667, 0.5521], ["Ga", 0.0, 0.5, 0.5086], ["Ga", 0.1667, 0.8333, 0.5086], ["Ga", 0.0, 0.0, 0.5086], ["Ga", 0.1667, 0.3333, 0.5086], ["Ga", 0.3333, 0.6667, 0.5086], ["Ga", 0.3333, 0.1667, 0.5086], ["Ga", 0.5, 0.5, 0.5086], ["Ga", 0.6667, 0.8333, 0.5086], ["Ga", 0.5, 0.0, 0.5086], ["Ga", 0.6667, 0.3333, 0.5086], ["Ga", 0.8333, 0.6667, 0.5086], ["Ga", 0.8333, 0.1667, 0.5086], ["N", 0.1667, 0.6667, 0.4944], ["N", 0.3333, 1.0, 0.4944], ["N", 0.1667, 0.1667, 0.4944], ["N", 0.3333, 0.5, 0.4944], ["N", 0.5, 0.8333, 0.4944], ["N", 0.5, 0.3333, 0.4944], ["N", 0.6667, 0.6667, 0.4944], ["N", 0.8333, 1.0, 0.4944], ["N", 0.6667, 0.1667, 0.4944], ["N", 0.8333, 0.5, 0.4944], ["N", 0.0, 0.8333, 0.4944], ["N", 1.0, 0.3333, 0.4944], ["Ga", 0.1667, 0.6667, 0.4508], ["Ga", 0.3333, 1.0, 0.4508], ["Ga", 0.1667, 0.1667, 0.4508], ["Ga", 0.3333, 0.5, 0.4508], ["Ga", 0.5, 0.8333, 0.4508], ["Ga", 0.5, 0.3333, 0.4508], ["Ga", 0.6667, 0.6667, 0.4508], ["Ga", 0.8333, 1.0, 0.4508], ["Ga", 0.6667, 0.1667, 0.4508], ["Ga", 0.8333, 0.5, 0.4508], ["Ga", 0.0, 0.8333, 0.4508], ["Ga", 1.0, 0.3333, 0.4508], ["N", 0.0, 0.5, 0.4366], ["N", 0.1667, 0.8333, 0.4366], ["N", 0.0, 0.0, 0.4366], ["N", 0.1667, 0.3333, 0.4366], ["N", 0.3333, 0.6667, 0.4366], ["N", 0.3333, 0.1667, 0.4366], ["N", 0.5, 0.5, 0.4366], ["N", 0.6667, 0.8333, 0.4366], ["N", 0.5, 0.0, 0.4366], ["N", 0.6667, 0.3333, 0.4366], ["N", 0.8333, 0.6667, 0.4366], ["N", 0.8333, 0.1667, 0.4366], ["Ga", 0.0, 0.5, 0.393], ["Ga", 0.1667, 0.8333, 0.393], ["Ga", 0.0, 0.0, 0.393], ["Ga", 0.1667, 0.3333, 0.393], ["Ga", 0.3333, 0.6667, 0.393], ["Ga", 0.3333, 0.1667, 0.393], ["Ga", 0.5, 0.5, 0.393], ["Ga", 0.6667, 0.8333, 0.393], ["Ga", 0.5, 0.0, 0.393], ["Ga", 0.6667, 0.3333, 0.393], ["Ga", 0.8333, 0.6667, 0.393], ["Ga", 0.8333, 0.1667, 0.393], ["N", 0.1667, 0.6667, 0.3788], ["N", 0.3333, 1.0, 0.3788], ["N", 0.1667, 0.1667, 0.3788], ["N", 0.3333, 0.5, 0.3788], ["N", 0.5, 0.8333, 0.3788], ["N", 0.5, 0.3333, 0.3788], ["N", 0.6667, 0.6667, 0.3788], ["N", 0.8333, 1.0, 0.3788], ["N", 0.6667, 0.1667, 0.3788], ["N", 0.8333, 0.5, 0.3788], ["N", 0.0, 0.8333, 0.3788], ["N", 1.0, 0.3333, 0.3788], ["H", 0.3333, 1.0, 0.3561], ["H", 0.1667, 0.1667, 0.3561], ["H", 0.3333, 0.5, 0.3561], ["H", 0.5, 0.8333, 0.3561], ["H", 0.6667, 0.6667, 0.3561], ["H", 0.6667, 0.1667, 0.3561], ["H", 0.8333, 0.5, 0.3561], ["H", 0.0, 0.8333, 0.3561], ["H", 1.0, 0.3333, 0.3561], ["Ga", 0.9969, 0.5044, 0.0031], ["Ga", 0.1665, 0.8377, 0.9996], ["Ga", 0.9921, 0.9934, 0.0013], ["Ga", 0.1573, 0.3255, 0.0029], ["Ga", 0.3242, 0.6615, 0.0012], ["Ga", 0.3309, 0.1676, 0.9999], ["Ga", 0.4912, 0.4993, 0.9997], ["Ga", 0.6638, 0.8367, 0.9961], ["Ga", 0.4986, 0.9975, 0.0007], ["Ga", 0.6677, 0.3328, 0.9999], ["Ga", 0.8275, 0.6643, 0.999], ["Ga", 0.8302, 0.1677, 0.9984], ["N", 0.1647, 0.6714, 0.0153], ["N", 0.3342, 0.0026, 0.0141], ["N", 0.1618, 0.1599, 0.0149], ["N", 0.3256, 0.4952, 0.0152], ["N", 0.4965, 0.8294, 0.0136], ["N", 0.4986, 0.3348, 0.0131], ["N", 0.6606, 0.6682, 0.0126], ["N", 0.8278, 0.9997, 0.0137], ["N", 0.6629, 0.1648, 0.0144], ["N", 0.8278, 0.5013, 0.0154], ["N", 0.9959, 0.8284, 0.0141], ["N", 0.9949, 0.3341, 0.0149], ["Ga", 0.1668, 0.668, 0.0582], ["Ga", 0.3337, 0.0003, 0.0576], ["Ga", 0.1663, 0.1652, 0.0581], ["Ga", 0.3329, 0.4997, 0.0582], ["Ga", 0.5006, 0.833, 0.0573], ["Ga", 0.5002, 0.3337, 0.0571], ["Ga", 0.666, 0.6676, 0.0567], ["Ga", 0.8317, 0.9998, 0.0572], ["Ga", 0.6665, 0.1666, 0.0576], ["Ga", 0.832, 0.5006, 0.0581], ["Ga", 0.9994, 0.8319, 0.0575], ["Ga", 0.9986, 0.3329, 0.0581], ["N", 0.0, 0.5, 0.072], ["N", 0.1667, 0.8333, 0.072], ["N", 0.0, 0.0, 0.072], ["N", 0.1667, 0.3333, 0.072], ["N", 0.3333, 0.6667, 0.072], ["N", 0.3333, 0.1667, 0.072], ["N", 0.5, 0.5, 0.072], ["N", 0.6667, 0.8333, 0.072], ["N", 0.5, 0.0, 0.072], ["N", 0.6667, 0.3333, 0.072], ["N", 0.8333, 0.6667, 0.072], ["N", 0.8333, 0.1667, 0.072], ["Ga", 0.0, 0.5, 0.1155], ["Ga", 0.1667, 0.8333, 0.1155], ["Ga", 0.0, 0.0, 0.1155], ["Ga", 0.1667, 0.3333, 0.1155], ["Ga", 0.3333, 0.6667, 0.1155], ["Ga", 0.3333, 0.1667, 0.1155], ["Ga", 0.5, 0.5, 0.1155], ["Ga", 0.6667, 0.8333, 0.1155], ["Ga", 0.5, 0.0, 0.1155], ["Ga", 0.6667, 0.3333, 0.1155], ["Ga", 0.8333, 0.6667, 0.1155], ["Ga", 0.8333, 0.1667, 0.1155], ["N", 0.1667, 0.6667, 0.1298], ["N", 0.3333, 1.0, 0.1298], ["N", 0.1667, 0.1667, 0.1298], ["N", 0.3333, 0.5, 0.1298], ["N", 0.5, 0.8333, 0.1298], ["N", 0.5, 0.3333, 0.1298], ["N", 0.6667, 0.6667, 0.1298], ["N", 0.8333, 1.0, 0.1298], ["N", 0.6667, 0.1667, 0.1298], ["N", 0.8333, 0.5, 0.1298], ["N", 0.0, 0.8333, 0.1298], ["N", 1.0, 0.3333, 0.1298], ["Ga", 0.1667, 0.6667, 0.1733], ["Ga", 0.3333, 1.0, 0.1733], ["Ga", 0.1667, 0.1667, 0.1733], ["Ga", 0.3333, 0.5, 0.1733], ["Ga", 0.5, 0.8333, 0.1733], ["Ga", 0.5, 0.3333, 0.1733], ["Ga", 0.6667, 0.6667, 0.1733], ["Ga", 0.8333, 1.0, 0.1733], ["Ga", 0.6667, 0.1667, 0.1733], ["Ga", 0.8333, 0.5, 0.1733], ["Ga", 0.0, 0.8333, 0.1733], ["Ga", 1.0, 0.3333, 0.1733], ["N", 0.0, 0.5, 0.1876], ["N", 0.1667, 0.8333, 0.1876], ["N", 0.0, 0.0, 0.1876], ["N", 0.1667, 0.3333, 0.1876], ["N", 0.3333, 0.6667, 0.1876], ["N", 0.3333, 0.1667, 0.1876], ["N", 0.5, 0.5, 0.1876], ["N", 0.6667, 0.8333, 0.1876], ["N", 0.5, 0.0, 0.1876], ["N", 0.6667, 0.3333, 0.1876], ["N", 0.8333, 0.6667, 0.1876], ["N", 0.8333, 0.1667, 0.1876], ["Ga", 0.0, 0.5, 0.2311], ["Ga", 0.1667, 0.8333, 0.2311], ["Ga", 0.0, 0.0, 0.2311], ["Ga", 0.1667, 0.3333, 0.2311], ["Ga", 0.3333, 0.6667, 0.2311], ["Ga", 0.3333, 0.1667, 0.2311], ["Ga", 0.5, 0.5, 0.2311], ["Ga", 0.6667, 0.8333, 0.2311], ["Ga", 0.5, 0.0, 0.2311], ["Ga", 0.6667, 0.3333, 0.2311], ["Ga", 0.8333, 0.6667, 0.2311], ["Ga", 0.8333, 0.1667, 0.2311], ["N", 0.1667, 0.6667, 0.2453], ["N", 0.3333, 1.0, 0.2453], ["N", 0.1667, 0.1667, 0.2453], ["N", 0.3333, 0.5, 0.2453], ["N", 0.5, 0.8333, 0.2453], ["N", 0.5, 0.3333, 0.2453], ["N", 0.6667, 0.6667, 0.2453], ["N", 0.8333, 1.0, 0.2453], ["N", 0.6667, 0.1667, 0.2453], ["N", 0.8333, 0.5, 0.2453], ["N", 0.0, 0.8333, 0.2453], ["N", 1.0, 0.3333, 0.2453], ["H", 0.3333, 1.0, 0.268], ["H", 0.1667, 0.1667, 0.268], ["H", 0.3333, 0.5, 0.268], ["H", 0.5, 0.8333, 0.268], ["H", 0.6667, 0.6667, 0.268], ["H", 0.6667, 0.1667, 0.268], ["H", 0.8333, 0.5, 0.268], ["H", 0.0, 0.8333, 0.268], ["H", 1.0, 0.3333, 0.268], ["O", 0.9884, 0.5268, 0.9629], ["N", 0.244, 0.0575, 0.8971], ["Zr", 0.8169, 0.8266, 0.9321], ["Tb", 0.8582, 0.479, 0.6979], ["N", 0.7318, 0.212, 0.8407], ["N", 0.7643, 0.4942, 0.8355], ["Zr", 0.3847, 0.4967, 0.8052], ["Zr", 0.4347, 0.7431, 0.7454], ["Zr", 0.0718, 0.9283, 0.8664], ["Tb", 0.3582, 0.0182, 0.6974], ["Tb", 0.1574, 0.4295, 0.87], ["O", 0.4468, 0.1652, 0.8491], ["Zr", 0.7753, 0.8852, 0.7491], ["O", 0.8065, 0.046, 0.7213], ["O", 0.006, 0.2356, 0.8469], ["N", 0.6593, 0.8529, 0.9515], ["N", 0.7063, 0.6659, 0.899], ["N", 0.502, 0.5015, 0.6692], ["O", 0.1901, 0.8632, 0.9587], ["O", 0.5193, 0.3645, 0.89], ["O", 0.9979, 0.0207, 0.7701], ["Zr", 0.3593, 0.0311, 0.9327], ["O", 0.157, 0.9706, 0.7247], ["O", 0.136, 0.2996, 0.7226], ["Tb", 0.406, 0.9444, 0.8683], ["Tb", 0.2035, 0.1787, 0.7475], ["Tb", 0.3163, 0.0414, 0.8093], ["O", 0.1918, 0.8638, 0.8446], ["O", 0.5494, 0.4922, 0.7855], ["N", 0.0111, 0.0186, 0.6662], ["O", 0.9146, 0.3525, 0.7285], ["N", 0.622, 0.9255, 0.7669], ["O", 0.4571, 0.4857, 0.9581], ["Zr", 0.087, 0.4218, 0.7588], ["Zr", 0.2742, 0.4591, 0.9375], ["Tb", 0.6228, 0.944, 0.6871], ["O", 0.6906, 0.354, 0.6639], ["O", 0.3314, 0.6416, 0.6669], ["N", 0.5933, 0.7357, 0.7244], ["Zr", 0.0162, 0.8594, 0.6843], ["Zr", 0.6836, 0.6685, 0.6909], ["Tb", 0.1216, 0.1216, 0.9309], ["N", 0.0414, 0.5261, 0.7937], ["O", 0.6703, 0.8098, 0.6627], ["O", 0.7993, 0.9926, 0.8214], ["O", 0.8215, 0.2073, 0.8986], ["O", 0.6737, 0.4941, 0.7173], ["N", 0.5784, 0.6787, 0.8297], ["Zr", 0.8802, 0.3652, 0.935], ["Zr", 0.6508, 0.2775, 0.8756], ["O", 0.9481, 0.9752, 0.8993], ["O", 0.4963, 0.0077, 0.6635], ["Zr", 0.8374, 0.6136, 0.8761], ["N", 0.1886, 0.8404, 0.6688], ["N", 0.8254, 0.1809, 0.957], ["O", 0.1458, 0.2975, 0.962], ["O", 0.1766, 0.3449, 0.6644], ["Zr", 0.7377, 0.6472, 0.8134], ["Zr", 0.5702, 0.7025, 0.8755], ["O", 0.8009, 0.6649, 0.9576], ["Zr", 0.803, 0.0951, 0.8598], ["N", 0.6235, 0.9062, 0.8845], ["N", 0.4287, 0.9147, 0.8191], ["N", 0.8498, 0.6715, 0.6679], ["Zr", 0.2169, 0.7083, 0.8127], ["Zr", 0.3084, 0.4578, 0.6964], ["Tb", 0.9792, 0.1821, 0.6876], ["O", 0.3857, 0.1927, 0.7719], ["O", 0.2316, 0.3158, 0.902], ["O", 0.6936, 0.347, 0.9593], ["Zr", 0.4504, 0.7766, 0.9351], ["Zr", 0.0134, 0.154, 0.8055], ["O", 0.8747, 0.8163, 0.7194], ["O", 0.326, 0.8337, 0.9116], ["O", 0.561, 0.2099, 0.7214], ["O", 0.7053, 0.3344, 0.7756], ["Zr", 0.5547, 0.3567, 0.7541], ["N", 0.2976, 0.6388, 0.9593], ["N", 0.5437, 0.1161, 0.9061], ["O", 0.331, 0.4099, 0.8465], ["O", 0.3985, 0.8577, 0.7153], ["O", 0.9042, 0.2379, 0.7833], ["O", 0.0944, 0.4656, 0.9152], ["O", 0.4965, 0.9781, 0.9583], ["O", 0.7933, 0.1345, 0.6633], ["Zr", 0.198, 0.6775, 0.6913], ["O", 0.0339, 0.6773, 0.7217], ["O", 0.8342, 0.7415, 0.7752], ["N", 0.2483, 0.5709, 0.7264], ["O", 0.032, 0.5214, 0.6673], ["Tb", 0.1149, 0.6823, 0.9289], ["O", 0.3249, 0.1616, 0.9581], ["Zr", 0.3379, 0.2481, 0.8702], ["Zr", 0.5238, 0.3383, 0.6848], ["Tb", 0.7312, 0.17, 0.7496], ["O", 0.0179, 0.7541, 0.8951], ["O", 0.1712, 0.8446, 0.7828], ["Zr", 0.6805, 0.0555, 0.9277], ["O", 0.8869, 0.7802, 0.8441], ["O", 0.2338, 0.6332, 0.8511], ["O", 0.3609, 0.177, 0.6653], ["O", 0.1601, 0.097, 0.8357], ["O", 0.4028, 0.6144, 0.9044], ["O", 0.3965, 0.3454, 0.7214], ["N", 0.1899, 0.3294, 0.7853], ["Tb", 0.6253, 0.4679, 0.9332], ["Zr", 0.0253, 0.8059, 0.7529], ["N", 0.3701, 0.6664, 0.7898], ["Zr", 0.837, 0.3807, 0.8105], ["Zr", 0.5695, 0.8608, 0.8094], ["N", 0.8005, 0.4472, 0.9025], ["O", 0.9701, 0.9638, 0.9608]]}, "definitions": "The barrier for holes is the channel's valence edge less the insulator's, and that for electrons is the insulator's conduction edge less the channel's. By our own rule, the glass's valence edge passes over one filled level for every 20 anions, which in oxides usually puts it 0.2 to 0.7 eV under the highest, and with nitrogen can put it further. Its conduction edge passes over up to as many empty levels that are spread over fewer than ten atoms.", "run_times": ["r²SCAN and HSE06 on the channel's crystal in our DFT code (4 atoms): 11 s on 16 vCPUs (Intel Xeon).", "melt, quench and vibrations of the glass with PET-MAD, 6 runs (104 atoms): 950 to 2,452 s each on 4 vCPUs (AMD EPYC, Intel Xeon).", "r²SCAN relaxation of the glass in our DFT code, 6 runs (104 atoms): 318 to 1,176 s each on 16 vCPUs (Intel Xeon).", "levels of the glass in our DFT code, once with HSE06 and twice with dielectric-dependent PBE0, 6 runs (104 atoms): 382 to 788 s each on 16 vCPUs (Intel Xeon).", "melt and quench of the insulator on the channel with PET-MAD, 10 runs (280 atoms): 781 to 2,419 s each on 16 vCPUs (AMD EPYC, Intel Xeon).", "r²SCAN relaxation of the stack in our DFT code, 10 runs (370 atoms): 454 to 1,360 s each on 16 vCPUs (Intel Xeon)."]}